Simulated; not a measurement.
{"formula": "CrTaSe4", "space_group": "P2/m", "property": "magnetic ground state among collinear orders", "method": {"name": "r²SCAN+rVV10", "program": "dft", "known_error": "On metals of V to Ni other than oxides and halides in our tests, it told rightly whether a magnet has a net moment or is an antiferromagnet in 82 of 96, made strong magnets' net moments 14% too large on average, and gave moments to 13 of 22 that have no magnetic order. Its competing phases and elements may have used one too. Put on one zero, their energies agreed within 0.13 meV per atom in nine of ten, but about one magnetic run in fifty ended in another state."}, "notes": ["The moments are spins alone, and a site's is that within a sphere whose radius is about 0.4 of its atom's shortest bond.", "A label such as Se2 counts that element's sites, in the structure's order.", "The values with spin–orbit coupling rest on a further run, with no atom moved and the spins started along c. All the others leave it out.", "Plain r²SCAN's moments in the antiferromagnetic metals that we tested were about right where the measured ones are large, but 1 to 2 μB too high where those are about 2 μB or less. Plain r²SCAN also gives moments, small or large, to many metals that have no magnetic order.", "Without a U, r²SCAN+rVV10 can turn an insulating sulfide or selenide with moments into a metal, as r²SCAN did GaV₄S₈ in our tests, though most such metals had no gap in HSE06 either."], "caution": "Some of these results are doubtful; see the notes after them.", "structure": {"cell": {"a": 6.076, "b": 3.547, "c": 6.61, "beta": 107.49}, "sites": [["Cr", "1a", 0, 0, 0], ["Ta", "1e", 0.5, 0.5, 0], ["Se", "2m", 0.2469, 0, 0.7524], ["Se", "2n", 0.2399, 0.5, 0.2399]], "relaxed_in": "r²SCAN+rVV10", "starting_structure": "a calculated one from the Alexandria database"}, "values": {"magnetic_order": "antiferromagnetic", "kind_of_order_is_decided_in_this_method": true, "net_moment_μB_per_formula_unit": 0.0, "site_moments_μB": {"Cr": [2.78, -2.78], "Se2": [0.05, -0.05]}, "with_spin_orbit": {"sizes_of_spin_moments_μB": {"Cr": 2.78}}, "without_it_on_the_same_k_points": {"sizes_of_spin_moments_μB": {"Cr": 2.78}}, "list_of_orders": [{"order": "the ground state's order (spins opposed in none of the Cr–Cr pairs at 3.55 Å, all at 6.10 Å and all at 6.60 Å)", "energy_meV_per_magnetic_atom": -27}, {"order": "spins opposed in none of the Cr–Cr pairs at 3.55 Å, all at 6.10 Å and none at 6.60 Å", "energy_meV_per_magnetic_atom": -27}, {"order": "spins opposed in none of the Cr–Cr pairs at 3.55 Å, all at 6.10 Å and half at 6.60 Å", "energy_meV_per_magnetic_atom": -25}, {"order": "spins opposed in all of the Cr–Cr pairs at 3.55 Å, none at 6.10 Å and none at 6.60 Å", "energy_meV_per_magnetic_atom": -24}, {"order": "parallel spins", "energy_meV_per_magnetic_atom": 0}]}, "ground_state": {"method": "r²SCAN+rVV10", "program": "dft", "energy_above_hull_meV_per_atom": 0}, "notes_on_the_results": {"notes": ["By their coarse meshes of k-points, the list's energies can be several meV off.", "Spins are parallel out to 3.55 Å, and opposed in all of the Cr–Cr pairs at 6.08 Å and in all at 6.61 Å. The spins form alternating (1 0 −1) layers, 5.1 Å apart.", "This is the lowest state found from 15 collinear starts. The list's distances and energies, per Cr, are from rougher runs with fewer k-points, on the structure relaxed from parallel spins. With the two compared states relaxed and with the full k-points, this state lies 28 meV per Cr below parallel spins. The list leaves out further states, from −22 up."]}}